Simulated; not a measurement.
{"conductor": "RuAl (CsCl type)", "boundary": "Σ17 (334)[1-10] symmetric tilt boundary", "disorientation_deg": 61.9, "series": ["The resistance of grain boundaries in RuAl (CsCl type): symmetric tilt about [1-10]", "The resistance of the Σ17 (334)[1-10] symmetric tilt boundary in cubic conductors"], "method": "Landauer transmission at zero bias between two semi-infinite perfect crystals, from plane-wave PAW DFT in our DFT code, in r²SCAN, PBEsol and LAK (the meta-GGA of Lebeda, Aschebrock and Kümmel), all on one structure. The junction's potential comes from a slab of 188 atoms, with about 15 Å or more of each crystal, k-points that span 38 Å or more, a Gaussian smearing of 0.1 eV and no search for lower electronic states. The program then solved that slab again with Fermi–Dirac occupations at 300 K, on k-points that it chose for an error of 1% in the resistance (55 inequivalent ones in r²SCAN, where the table of runs counts the first run's). Each crystal's potential comes from a bulk run of its own. The plane waves fade out smoothly around 450 eV in r²SCAN, 360 eV in PBEsol and 570 eV in LAK. The conductance per area, G, is averaged over the electrons' energies at 300 K, with the atoms at rest, and is summed over 218 inequivalent k-points in r²SCAN, which the program refined. With G₁ and G₂ the perfect crystals' ballistic conductances, the specific resistance is 1/G − (1/G₁ + 1/G₂)/2, a formula that takes the arriving electrons' directions to be randomised. 1 fΩ m² is 10⁻¹⁵ Ω m².", "structure_found_by": "The clean boundary is flat, ordered and at 0 K. 327 trials on interatomic potentials, ranked by the learned potential PET-MAD, proposed its forms, at the crystal's own composition. r²SCAN relaxed the best in a periodic bicrystal, whose boundaries are about 13 Å apart, and this is the lowest that ended soundly, or the simplest that ties with it. It was then set between two perfect crystals at r²SCAN's lattice, which were held at the offset of that bicrystal's grains, and r²SCAN relaxed the 19 Å between them again, in a slab with about 7 Å or more of each.", "tests": "On 15 ordered grain boundaries in 11 conductors, 25 Å of each crystal in the slab changed the resistance by at most 0.5%. Relaxing a region about 10 Å thicker around each of those boundaries changed its resistance by at most 2%. As a second code, SIESTA with TBtrans repeated 200 of our smaller ordered boundaries in PBEsol, on the same structures and by the same formula. Of those, 95 had a guest, and 183 were drawn at random. It gave no result on 2 more. Our DFT code's whole resistance differed from SIESTA's by a median 1.3%, and by at most 20%.", "lab_check": "We found no usable measurement of the resistance of a boundary or fault in such a compound. On elemental metals' clean boundaries this method missed its lab check, as in earlier studies, since real polycrystals resisted up to several times as much.", "results": {"r²SCAN": {"specific_resistance_fOhm_m2": 0.942, "conductance_per_fOhm_m2": 0.6008, "perfect_crystal's_ballistic_conductance_per_fOhm_m2": 1.39, "percent_of_channels_reflected": 56.6, "program's_estimate_of_the_k_sum's_error_in_the_conductance_percent": 0.7}, "PBEsol": {"specific_resistance_fOhm_m2": 0.907, "conductance_per_fOhm_m2": 0.613, "perfect_crystal's_ballistic_conductance_per_fOhm_m2": 1.38, "percent_of_channels_reflected": 55.6, "program's_estimate_of_the_k_sum's_error_in_the_conductance_percent": 0.8}, "LAK": {"specific_resistance_fOhm_m2": 0.987, "conductance_per_fOhm_m2": 0.5845, "perfect_crystal's_ballistic_conductance_per_fOhm_m2": 1.38, "percent_of_channels_reflected": 57.7, "program's_estimate_of_the_k_sum's_error_in_the_conductance_percent": 0.8}}, "range_across_methods_as_percent_of_their_mean": 8.5, "resistivity_that_one_such_boundary_across_a_line_every_10_nm_would_add_uOhm_cm": {"r²SCAN": 9.42, "PBEsol": 9.07, "LAK": 9.87}, "copper_calculated_likewise": {"boundary": "Σ5 (210)[001] symmetric tilt boundary", "specific_resistance_fOhm_m2": {"r²SCAN": 0.142, "PBEsol": 0.14, "LAK": 0.146}, "this_boundary's_over_that": {"r²SCAN": 6.6, "PBEsol": 6.5, "LAK": 6.8}}, "the_boundary": {"about": "In r²SCAN, for the clean boundary in the periodic bicrystal. A bond joins unlike atoms within 3.23 Å. An atom is disturbed if its neighbours lie, as a root mean square, over a tenth of the shortest bond from their places in either grain.", "lattice_constants_A": [2.983, 2.983, 2.983], "energy_J_m2": 1.644, "excess_volume_A3_per_A2": 0.33, "repeat's_area_A2": 51.9, "the_boundary's_plane_is": "a mirror", "disturbed_atoms_per_nm2": 30.8, "net_bonds_missing_per_nm2": 11.6, "shortest_distances_A": {"bicrystal": {"Al–Al": 2.44, "Al–Ru": 2.39, "Ru–Ru": 2.29}, "bulk": {"Al–Al": 2.98, "Al–Ru": 2.58, "Ru–Ru": 2.98}}}, "its_electrons": {"method": "r²SCAN", "percent_reflected_at_0.15_eV_below_the_Fermi_level_at_it_and_0.15_eV_above": [57, 56, 58]}, "structure": {"repeat_in_the_plane_A": [[4.2186, 0.0, 0.0], [0.0, 12.2994, 0.0]], "lower_crystal": {"fills_the_heights_below_A": 3.236, "vectors_A": [[4.2186, 0.0, 0.0], [0.0, 12.2994, 0.0], [-2.1093, -3.6175, 0.5116]], "atoms_A": [["Ru", 1.055, 7.958, 6.049], ["Al", 1.055, 8.32, 8.607]]}, "atoms_between_A": [["Al", 1.055, 7.592, 3.491], ["Ru", 3.164, 1.439, 3.495], ["Al", 3.164, 3.969, 3.981], ["Ru", 1.055, 10.122, 3.992], ["Al", 1.055, 0.353, 4.529], ["Ru", 3.164, 6.505, 4.518], ["Al", 3.164, 9.037, 5.035], ["Ru", 1.055, 2.88, 5.025], ["Al", 1.055, 5.419, 5.539], ["Ru", 3.164, 11.569, 5.548], ["Al", 3.164, 1.795, 6.069], ["Ru", 1.055, 7.937, 6.054], ["Ru", 3.164, 4.328, 6.51], ["Al", 1.055, 10.466, 6.526], ["Ru", 1.055, 0.713, 7.094], ["Al", 3.164, 6.873, 7.115], ["Al", 1.055, 3.24, 7.593], ["Ru", 3.164, 9.391, 7.594], ["Ru", 1.055, 5.788, 8.104], ["Al", 3.164, 11.952, 8.14], ["Ru", 3.164, 2.155, 8.645], ["Al", 1.055, 8.297, 8.629], ["Al", 3.164, 4.673, 8.952], ["Ru", 1.055, 10.843, 9.039], ["Al", 1.055, 1.099, 9.697], ["Ru", 3.164, 7.253, 9.787], ["Al", 3.164, 9.785, 10.09], ["Ru", 1.055, 3.631, 10.2], ["Al", 1.055, 6.205, 10.626], ["Ru", 3.164, 0.008, 10.773], ["Al", 3.164, 2.427, 11.214], ["Ru", 1.055, 8.692, 11.34], ["Al", 1.055, 11.229, 11.393], ["Ru", 3.164, 5.029, 11.463], ["Al", 1.055, 3.892, 12.61], ["Al", 3.164, 7.515, 12.61], ["Ru", 3.164, 10.074, 12.61], ["Ru", 1.055, 1.341, 12.61], ["Ru", 3.164, 5.029, 13.757], ["Al", 1.055, 11.229, 13.827], ["Ru", 1.055, 8.692, 13.88], ["Al", 3.164, 2.427, 14.006], ["Ru", 3.164, 0.008, 14.447], ["Al", 1.055, 6.205, 14.594], ["Ru", 1.055, 3.631, 15.02], ["Al", 3.164, 9.785, 15.13], ["Ru", 3.164, 7.253, 15.433], ["Al", 1.055, 1.099, 15.523], ["Ru", 1.055, 10.843, 16.181], ["Al", 3.164, 4.673, 16.268], ["Al", 1.055, 8.297, 16.591], ["Ru", 3.164, 2.155, 16.575], ["Al", 3.164, 11.952, 17.08], ["Ru", 1.055, 5.788, 17.116], ["Ru", 3.164, 9.391, 17.626], ["Al", 1.055, 3.24, 17.627], ["Al", 3.164, 6.873, 18.105], ["Ru", 1.055, 0.713, 18.126], ["Al", 1.055, 10.466, 18.694], ["Ru", 3.164, 4.328, 18.71], ["Al", 3.164, 1.795, 19.151], ["Ru", 1.055, 7.937, 19.166], ["Al", 1.055, 5.419, 19.681], ["Ru", 3.164, 11.569, 19.672], ["Al", 3.164, 9.037, 20.185], ["Ru", 1.055, 2.88, 20.195], ["Al", 1.055, 0.353, 20.691], ["Ru", 3.164, 6.505, 20.702], ["Al", 3.164, 3.969, 21.239], ["Ru", 1.055, 10.122, 21.228], ["Al", 1.055, 7.592, 21.729], ["Ru", 3.164, 1.439, 21.725]], "upper_crystal": {"fills_the_heights_above_A": 21.985, "vectors_A": [[-4.2186, 0.0, 0.0], [0.0, -12.2994, 0.0], [2.1093, 3.6175, 0.5116]], "atoms_A": [["Ru", 3.164, 4.341, 18.659], ["Al", 3.164, 3.979, 21.217]]}}, "run_times": ["r²SCAN relaxation between two leads, in our DFT code (128 atoms): 16 s on one H200.", "r²SCAN transmission in our DFT code (188 atoms): 190 s on one H200.", "PBEsol transmission in our DFT code (188 atoms): 144 s on one H200.", "LAK transmission in our DFT code (188 atoms): 291 s on one H200."]}